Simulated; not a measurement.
{"material": "amorphous Sn₇₆Zn₂₄ oxide", "nominal_atomic_percent": {"O": 63.77, "Sn": 27.54, "Zn": 8.7}, "how_its_cells_were_made": "The learned potential PET-MAD-S 1.6 cooled 6 melts of about 101 atoms (starting temperature 3200 to 3700 K) at 71 to 82 K/ps, with its pressure corrected to DFT's, to 45% of their starting temperature, and then to 300 K in a few ps. VASP, in r²SCAN+rVV10 without spin, then relaxed each glass's atoms and volume at 0 K. Springs kept the hot anions from pairing. So fast a quench leaves more disorder than a real glass has, and the composition may really crystallise or unmix.", "cells": 6, "density": {"method": "The volume that VASP's r²SCAN+rVV10 gave after the learned potential's quench.", "known_error": "It was 4% from the measured density (root mean square) in 45 oxide glasses and dense films.", "g_per_cm3": 6.44}, "thermal_conductivity": {"method": "Calculated by the harmonic theory of Allen and Feldman, in r²SCAN+rVV10 without spin, by our plane-wave PAW DFT code. That relaxed each cell's atoms again at its volume, to 0.003 eV/Å, and found its force constants by perturbation theory, at 500 eV and Γ. They were interpolated to 4×4×4 wavevectors, with the long-ranged forces of the Born charges. A mode's diffusivity sums its couplings to the others by the heat flux, and we gave that sum's delta function a Gaussian's standard deviation of 1 to 1.1 meV, which is four spacings of the lower half of the modes. The modes have Bose–Einstein statistics, and the structure is frozen at every temperature. Anharmonicity, the long free paths of sound waves, any electrons' heat and a film's interfaces are left out.", "known_error": "It usually reads low, and it failed its check on films. For about 55 bulk oxide glasses at room temperature, it gave a median 0.8 of the measured value, and 0.65 to 1.1 for eight in ten. About a quarter of those were measured as diffusivities, which we multiplied by our own heat capacities. For 19 oxide and nitride films the median was 0.8 too, but that range was 0.5 to 1.6, and it predicted the changes between one laboratory's films no better than assuming none. In–Zn and In–Ga–Zn oxides read 0.45 to 0.75, and no oxide of Hf or Zr could be checked. Other temperatures are nearly unchecked, and the cold values can be much lower still, as Si₃N₄'s was at 100 K.", "numerical_tests": "In tests on three to fourteen oxide cells each, other k-points, a higher cutoff or HSE06 moved the value at 300 K by under 2%. Twice the atoms moved Al₂O₃'s by 2%, and SiO₂'s by −1 ± 8%. VASP's force constants, with our own sum, agreed within 3% in two cells.", "cautions": ["Some of these results are doubtful; see the notes after them."], "at_300_k_w_per_m_k": 0.814, "its_standard_error_over_the_cells": 0.02, "by_cell_at_300_k_w_per_m_k": {"1": 0.832, "2": 0.87, "3": 0.803, "4": 0.728, "5": 0.792, "6": 0.858}, "thermal_diffusivity_at_300_k_mm2_per_s": 0.323, "by_temperature_w_per_m_k": {"100 K": 0.441, "150 K": 0.589, "200 K": 0.692, "250 K": 0.764, "300 K": 0.814, "400 K": 0.876, "500 K": 0.909, "600 K": 0.929}, "notes_on_the_results": {"cautions": ["In cell 3, the Bragg reflections are near or over our limit for a glass, so there may be some crystalline order."]}}, "minimum_thermal_conductivity": {"method": "Cahill and Pohl's formula, for comparison, with the speeds of sound from Voigt's averages of VASP's r²SCAN+rVV10 elastic constants. For those a learned potential proposed how the ions follow a strain.", "known_error": "For about 75 oxides and nitrides, the value at 300 K was a median 1.0 times the measured one, and 0.7 to 1.6 for eight in ten. Such cells' Young's moduli average about a fifth under the measured ones, so the speeds are probably a tenth low.", "longitudinal_and_transverse_speeds_km_per_s": [5.17, 2.66], "at_300_k_w_per_m_k": 0.96, "at_high_temperature_w_per_m_k": 1.1}, "thermodynamics": {"method": "Our harmonic sums over the same r²SCAN+rVV10 modes of our DFT code, at constant volume.", "known_error": "They weren't checked against measurements. They leave out anharmonicity, expansion, the glass transition and the configurational entropy.", "heat_capacity_j_per_g_k": {"100 K": 0.167, "150 K": 0.248, "200 K": 0.311, "250 K": 0.357, "300 K": 0.392, "400 K": 0.435, "500 K": 0.46, "600 K": 0.475}, "vibrational_entropy_at_300_k_j_per_k_and_mole_of_atoms": 20.4, "zero_point_energy_mev_per_atom": 66.7}, "vibrations": {"method": "Our sums over the same harmonic r²SCAN+rVV10 modes and Allen–Feldman diffusivities of our DFT code, with the cells pooled. A participation ratio is 1 where all atoms share a mode's energy equally.", "known_error": "They weren't checked against measurements. In four cells of various glasses, VASP's wavenumbers agreed within about 5 cm⁻¹ (root mean square). So small a cell describes the lowest band poorly, and overstates a localised mode's participation ratio.", "columns": ["per cent of the modes", "their mean diffusivity in mm²/s", "per cent of the conductivity at 300 K", "their mean participation ratio at Γ", "per cent of the infrared intensity at Γ, by the Born charges of every cell"], "by_wavenumber_per_cm": {"0 to 50": [1.5, 0.922, 5.8, 0.15, 0.2], "50 to 100": [7.7, 0.489, 15.1, 0.26, 1.0], "100 to 150": [10.8, 0.423, 18.0, 0.31, 2.2], "150 to 200": [9.8, 0.383, 14.4, 0.37, 4.2], "200 to 250": [9.3, 0.335, 11.4, 0.39, 7.4], "250 to 300": [8.0, 0.251, 7.1, 0.37, 8.6], "300 to 350": [6.3, 0.212, 4.5, 0.32, 8.8], "350 to 400": [5.5, 0.209, 3.6, 0.26, 10.4], "400 to 450": [6.2, 0.236, 4.2, 0.26, 11.9], "450 to 500": [6.3, 0.264, 4.5, 0.27, 12.2], "500 to 550": [6.1, 0.25, 3.8, 0.26, 8.6], "550 to 600": [5.6, 0.246, 3.1, 0.23, 7.7], "600 to 650": [5.1, 0.205, 2.1, 0.21, 6.4], "650 to 700": [4.8, 0.178, 1.6, 0.17, 4.2], "700 to 750": [4.0, 0.12, 0.8, 0.11, 3.6], "750 to 800": [2.2, 0.045, 0.1, 0.05, 1.5], "800 to 850": [0.7, 0.044, 0.0, 0.02, 1.0], "850 to 900": [0.1, 0.031, 0.0, 0.01, 0.1]}}, "dielectric_response": {"method": "Perturbation theory in r²SCAN+rVV10 by our DFT code, on a shifted 2×2×2 mesh, with the ions' part from the harmonic modes at Γ. One soft mode can dominate that part in a cell, so these are medians over every cell.", "known_error": "These weren't themselves checked against measurements. In 356 oxide cells both constants were a median 2% above those of a method in VASP, whose static constant erred by about 25% against measured oxides. That one was 1.6 to 1.8 times too high for five of nine films with much La or Zr, and only 0.4 to 0.6 of the four highest measured constants, those of Nb₂O₅, SrTa₂O₆, LaLuO₃ and a bismuth borate.", "electronic_dielectric_constant": 4.35, "static_dielectric_constant": 15.3, "mean_born_charges_e": {"O": -2.08, "Sn": 4.11, "Zn": 2.26}}, "run_times": ["r²SCAN+rVV10 relaxation, perturbation theory with a field and Allen–Feldman sums in our DFT code, 6 runs (99 to 102 atoms): 453 to 807 s each on 16 vCPUs (AMD EPYC)."]}